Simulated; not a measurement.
{"formula": "CsCdMn2Br8", "space_group": "P-3", "property": "band gap", "method": {"name": "HSE06, without phonons or spin–orbit coupling", "program": "dft", "known_error": "In our tests HSE06 and r²SCAN disagreed on which magnets are half-metals, as on Co₂MnSi and Co₂FeSi, and we have no test of one spin's gap against measurement."}, "notes": ["HSE06 exaggerates a metal's splitting of the spins, and can make a half-metal of one that really has no such gap, or no moments.", "The calculation keeps the crystal's symmetry, so it could miss a gap that needs orbitals or charges to order, or atoms to pair.", "The remaining notes are on the crystal's structure and ground state.", "r²SCAN+U+rVV10 can choose the wrong magnetic order, or give one to a crystal that really has none."], "caution": "The crystal's structure or ground state is in some doubt; see the notes after the results.", "structure": {"cell": {"a": 6.778, "c": 9.469}, "sites": [["Cs", "1a", 0, 0, 0], ["Cd", "1b", 0, 0, 0.5], ["Mn", "2d", "1/3", "2/3", 0.2606], ["Br", "2d", "1/3", "2/3", 0.0023], ["Br", "6g", 0.0245, 0.3406, 0.6711]], "relaxed_in": "r²SCAN+U+rVV10 (U = 1.7 eV on Mn)", "starting_structure": "a calculated one from the Alexandria database"}, "values": {"band_gap_eV": 0.0, "gap_of_one_spin_eV": 4.68, "sizes_of_the_largest_moments_within_atomic_spheres_μB": {"Mn": 4.26}}, "ground_state": {"method": "r²SCAN+U+rVV10", "program": "dft", "energy_above_hull_meV_per_atom": 103, "band_gap_eV": 0.0, "magnetic_order": "ferromagnetic"}, "notes_on_the_results": {"notes": ["It is a half-metal in HSE06: the minority spin has a gap of 4.68 eV, with the Fermi level about 0.7 eV above the gap's lower edge.", "In r²SCAN+U+rVV10 it is a half-metal too.", "The remaining notes are on the crystal's structure and ground state.", "The Mn ions lie on a symmetry axis and, by a rough count from the net moment, may have their d level partly filled. Uniform strains that split it led to no clearly lower state, but no run started from a Jahn–Teller distortion that alternates from ion to ion. So r²SCAN+U+rVV10 could have missed a gap that needs such a distortion, or an order of the orbitals or charges.", "The ground state's Fermi level lies about 0.2 eV below a gap of about 3.3 eV, with 1 hole between them for every 12 atoms.", "The crystal comes out as a metal with its U, which suits insulators: a U favours moments, and an order of charges or orbitals that would open a gap can be missed."]}, "run_times": {"this_property": ["HSE06 single point with band energies (12 atoms, 48 k-points, bands at 8 k-points, spin-polarised): 79 s on 16 vCPUs (Intel Xeon).", "HSE06 single point with band energies (12 atoms, 48 k-points, bands at 8 k-points, spin-polarised): 85 s on 32 vCPUs (Intel Xeon).", "PBEsol+U single point, 2 runs (12 atoms, 9 k-points, spin-polarised): 6 to 7 s each on 4 vCPUs (Intel Xeon).", "PBEsol+U search for the lowest filling of the orbitals (12 atoms, 9 k-points, spin-polarised, light settings): 7 s on 4 vCPUs (Intel Xeon).", "Together these used 68 vCPU-minutes."]}}